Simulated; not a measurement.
{"fragment": "cyclo[C(C(C)(CH3))CCC(CH)CHCH]", "formula": "C10H6", "face": "Ru(0001)", "about": "Part of a network of reactions for the thermal atomic layer deposition of Ru on itself. The slab was cut from the crystal at rev-vdW-DF2's lattice (a = 2.711, c = 4.276 Å), and is 6.4 Å thick, with its lowest 50% of atoms held. In rev-vdW-DF2's tests of this slab with Cl, CO and an adatom, a finer k-mesh than the energies' moved an energy of adsorption by up to 0.01 eV (0.5%), a wider cell (where the site was the same) by 0.01 eV (0.6%), and more held layers by 0.07 eV (3.3%), where the percentages are of those energies' mean size.", "method": "Plane-wave PAW DFT. rev-vdW-DF2 made the structures and vibrations, from starts that learned potentials proposed, and r²SCAN+rVV10, optB88-vdW and RPBE are single points on those structures. optB88-vdW is close kin to rev-vdW-DF2, so their agreement shows little, and RPBE has no dispersion, so it binds large fragments too weakly. A star marks what is adsorbed. Each fragment is alone in its cell on a clean face, where a film that grows is crowded and rough. Energies are electronic, with no zero-point energy unless they say so. The slab is Ru100, with its lowest 50 atoms held, in a cell of 1.59 nm² by 25 Å, with a dipole correction. Its k-mesh is 2×2 shifted for structures and 3×3 shifted for energies, which are extrapolated from a Gaussian smearing of 0.2 eV. Each energy had a search for lower electronic states. rev-vdW-DF2's also tested for a magnet, and the other methods have spin only where it found one. Free molecules and solids were relaxed in rev-vdW-DF2 too, in cells and meshes of their own, and each method has one cutoff for them and the slab. Atoms count as bonded within 1.22 times the sum of their covalent radii plus 0.1 Å, and hollows of different stacking aren't told apart. Wavenumbers are with the slab held still, so by the reduced mass the stretch of a bond to one of its atoms is too low, by up to about half where that atom is much the lighter.", "search": "The learned potential PET-MAD relaxed 112 starts, which were made by docking it at random sites. It then tried 96 changes to the lowest. Another learned potential relaxed 144 more starts. DFT relaxed 4 of the proposed structures.", "known_errors": ["Against 9 binding energies of H, O and small molecules on Ru, Rh and Ir, derived from measurements, the mean absolute error was 0.33 eV (29% of the mean size) in rev-vdW-DF2, 0.49 (43%) in r²SCAN+rVV10, 0.33 (29%) in optB88-vdW and 0.29 (25%) in RPBE. In rev-vdW-DF2, all of them were too strong. RPBE's error is mostly that of NH₃ and two alkanes, which it binds too weakly or not at all. In rev-vdW-DF2, 7 differences between them of over 0.2 eV (0.61 on average) were 25% off, and 100% had the right sign. So rev-vdW-DF2 missed our pass mark (0.2 eV and 25%, with differences under 50% off and 85% right in sign). Trends between faces are barely tested. No measured case had a halogen, a precursor or a large ligand, or was on Mo or a compound.", "A random 75 early fragments were searched again, about three times as hard and from another seed. In rev-vdW-DF2 that found a state over 0.1 eV lower (3% of a mean formation energy) in 6 of them, by at most 0.8 eV. The larger ones among them had had about 50 to 65 starts on PET-MAD, where later ones have 112."], "first_starts_that_became_something_else_on_PET-MAD": {"cyclo[C(C(C)(CH3))CCCCHCHCH]*": 3, "[CH][C]1[C][C][C]23[C]([CH3])[C]2[CH]3[CH]1*": 3, "cyclo[C(C(C)(CH3))CCCHCCHCH]*": 1, "[CH3][C]1[C][CH][C]2[C][C][C]1[CH][CH]2*": 1, "others": 5}, "formation_energy_eV": {"reaction": "10 CH4(g) → cyclo[C(C(C)(CH3))CCC(CH)CHCH]* + 17 H2(g)", "rev-vdW-DF2": 9.9, "r²SCAN+rVV10": 11.18, "optB88-vdW": 10.05, "RPBE": 13.22, "range": "3.32 eV, 30% of their mean size (1.28 eV without RPBE)", "signs": "agree"}, "in_rev-vdW-DF2": {"bonded": "C to 3 Ru; C to 1 Ru (×2); C to 2 Ru (×3)", "bonds_to_the_slab_Å": {"C1–Ru(s)": [2.04, 2.05, 2.06], "C2–Ru(s)": [2.36], "C8–Ru(s)": [2.08, 2.17], "C9–Ru(s)": [1.93, 2.51], "C10–Ru(s)": [2.34], "C11–Ru(s)": [2.15, 2.18]}, "own_bonds_Å": {"C1–C2": 1.45, "C2–C3": 1.5, "C2–C7": 1.48, "C7–C8": 1.42, "C8–C9": 1.4, "C9–C10": 1.42, "C10–C11": 1.47, "C10–C13": 1.46, "C7–C15": 1.45, "C13–C15": 1.4}, "bader_charge_e": -1.3, "bader_charges_e": {"C1": -0.49, "C2": -0.05, "C3": 0.04, "C7": -0.04, "C8": -0.26, "C9": -0.26, "C10": -0.05, "C11": -0.33, "C13": -0.01, "C15": -0.02}, "work_function_eV": {"clean": 5.29, "with_it": 4.75}, "d_band_centre_of_the_bonded_atoms_when_clean_eV": -1.46, "largest_move_of_a_slab_atom_Å": 0.19, "wavenumbers_cm-1": "85 128 131 192 211 221 245 267 323 357 402 429 463 500 517 535 568 577 637 677 734 738 767 821 918 942 997 1008 1037 1055 1112 1163 1190 1230 1264 1334 1352 1371 1386 1420 1427 1475 2917 2960 2978 3020 3063 3081", "poses_and_their_eV_above_it_on_the_structures_mesh": [["C to 3 Ru; C to 1 Ru (×2); C to 2 Ru (×3)", 0.0], ["C to 3 Ru; C to 1 Ru (×2); C to 2 Ru (×2)", 0.03], ["C to 3 Ru (×2); C to 1 Ru (×4); C to 2 Ru", 0.07], ["C to 3 Ru; C to 1 Ru; C to 2 Ru (×3)", 0.07]], "structure_Å": "C1 0.00 0.00 1.37; C2 0.43 1.02 2.31; C3 -0.47 1.67 3.33; H4 -0.33 1.20 4.31; H5 -0.25 2.74 3.43; H6 -1.53 1.56 3.04; C7 1.90 1.05 2.44; C8 2.51 0.09 1.60; C9 3.90 -0.01 1.54; C10 4.86 0.74 2.27; C11 6.25 0.52 1.84; H12 7.05 0.92 2.48; C13 4.22 1.64 3.23; H14 4.83 2.26 3.88; C15 2.83 1.78 3.30; H16 2.43 2.50 4.01; Ru(s) 1.39 -0.88 0.15; Ru(s) 0.00 1.58 0.06; Ru(s) -1.39 -0.84 0.14; Ru(s) 2.67 1.55 0.00; Ru(s) 4.12 -0.97 -0.12; Ru(s) 5.41 1.50 0.12; Ru(s) 6.77 -0.79 0.18"}, "run_times": ["a search for a fragment's poses with the learned potential PET-MAD (116 atoms): 1,350 s on 16 vCPUs (AMD EPYC).", "relaxations with a learned potential, and not DFT (116 atoms): 43 s on one shared H100.", "rev-vdW-DF2 relaxation of a slab, 5 runs (100 to 116 atoms): 82 to 316 s each on 16 vCPUs (AMD EPYC).", "rev-vdW-DF2 single point on a slab, with a search for lower electronic states, 4 runs (100 to 116 atoms): 47 to 1,340 s each on 16 vCPUs (AMD EPYC).", "r²SCAN+rVV10 single point on a slab, with a search for lower electronic states, 2 runs (100 to 116 atoms): 266 to 564 s each on 16 vCPUs (AMD EPYC).", "optB88-vdW single point on a slab, with a search for lower electronic states, 2 runs (100 to 116 atoms): 78 to 140 s each on 16 vCPUs (AMD EPYC).", "RPBE single point on a slab, with a search for lower electronic states, 2 runs (100 to 116 atoms): 54 to 114 s each on 16 vCPUs (AMD EPYC).", "rev-vdW-DF2 force constants of an adsorbate by finite differences in the DFT code, 3 runs (116 atoms): 1,288 to 1,808 s each on 16 vCPUs (AMD EPYC)."]}